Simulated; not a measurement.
{"formula": "BaThSb2", "space_group": "R-3m", "property": "Mössbauer parameters", "of": {"nucleus": "121Sb"}, "method": {"name": "r²SCAN+rVV10", "program": "dft", "known_error": "In our tests its isomer shifts missed 16 measured ones by 0.5 mm/s on average, and its quadrupole couplings missed 83 measured ones of various elements, three of them Sb's, by 10% in the median."}, "notes": ["The parameters are for atoms at rest. Velocities are for the γ ray of 37.13 keV. The coupling is eQVzz, for the ground level's tabulated quadrupole moment Q of −543 mb (Stone, IAEA, INDC(NDS)-0833, 2021).", "The isomer shift is against InSb, from the density at the nucleus by a straight line that is fitted to the measured shifts of 16 sites. In our tests that line put InSb itself at +0.47 mm/s, and not at zero. How well it ranks similar crystals hasn't been tested.", "Spin–orbit coupling is left out, which can move the gradients at and beside Th and Sb. In our tests it moved some heavy elements' by next to nothing, and Bi's in Bi₂Se₃ by over half.", "The remaining notes are on the crystal's structure and ground state.", "With spin–orbit coupling a gap in r²SCAN+rVV10 is usually too narrow, so it needn't be nearer the real one than the gap without."], "caution": "The crystal's structure or ground state is in some doubt; see the notes after the results.", "values": {"sites": {"Sb": {"isomer_shift_mm_per_s": 1.06, "quadrupole_coupling_mm_per_s": -0.33, "Vzz_1e21_V_per_m2": 0.76, "asymmetry": 0, "Vzz_axis": "along c"}}}, "structure": {"cell": {"a": 4.667, "c": 23.845}, "sites": [["Ba", "3a", 0, 0, 0], ["Th", "3b", 0, 0, 0.5], ["Sb", "6c", 0, 0, 0.2393]], "relaxed_in": "r²SCAN+rVV10", "starting_structure": "a calculated one from the Alexandria database"}, "ground_state": {"method": "r²SCAN+rVV10", "program": "dft", "energy_above_hull_meV_per_atom": 0, "magnetic_order": "none"}, "notes_on_the_results": {"notes": ["By Löwdin's projections, Sb's valence shell holds 1.53 s and 3.90 p electrons, of which the p orbital along the axis of Vzz holds 1.30 electrons, and the two across it 1.30 each on average. These counts move charge from anions to cations, so they compare only between sites with like neighbours, and to about 0.03 electron. In our tests an imbalance of under 0.2 electron followed the gradient poorly. In a few test crystals an s electron was worth about −19 mm/s of shift, and a p electron +1.", "The remaining notes are on the crystal's structure and ground state.", "In r²SCAN+rVV10, a gap as narrow as this crystal's is often half the real one, or less."]}, "run_times": {"this_property": ["r²SCAN+rVV10 single point with electric field gradients (4 atoms, 256 k-points): 23 s on 4 vCPUs (Intel Xeon).", "r²SCAN+rVV10 single point (4 atoms, 256 k-points): 10 s on 4 vCPUs (AMD EPYC).", "Together these used 2.2 vCPU-minutes."]}}